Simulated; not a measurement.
{"formula": "NbCo3B2", "space_group": "P6/mmm", "property": "plasma frequency and Fermi velocity", "method": {"name": "r²SCAN", "program": "The DFT code and BoltzTraP2 26.3.1", "known_error": "In our tests on 28 metals, its plasma frequencies missed the measured ones by 13% in the median and were mostly too high, most of all in the magnets Fe and FeSn, at 1.7 and 2.6 times the measured."}, "notes": ["BoltzTraP2 interpolated the bands from 288 irreducible k-points. The sums over the Fermi surface are at 300 K, without spin–orbit coupling. The plasma frequency is Drude's, unscreened. All electrons are taken to have one mean free path λ, which isn't calculated. Correlations that make electrons heavier are left out.", "The remaining notes are on the crystal's structure and ground state.", "r²SCAN puts the magnetic metals Cr, Fe and Co too low in energy beside many of their compounds, so one that has been made can seem unstable, most of all where that element is among its competing phases."], "structure": {"cell": {"a": 4.797, "c": 2.924}, "sites": [["Nb", "1a", 0, 0, 0], ["Co", "3g", 0.5, 0, 0.5], ["B", "2c", "1/3", "2/3", 0]], "relaxed_in": "r²SCAN", "starting_structure": "a calculated one from the Alexandria database"}, "values": {"plasma_frequency_eV": 4.91, "rms_fermi_velocity_1e5_m_per_s": 4.59, "resistivity_times_mean_free_path_1e-16_ohm_m2": 9.83, "lowest_plasma_frequency_eV": 3.07, "highest_plasma_frequency_eV": 7.31, "resistivity_times_mean_free_path_along_best_axis_1e-16_ohm_m2": 4.64, "resistivity_times_mean_free_path_along_worst_axis_1e-16_ohm_m2": 22.3}, "ground_state": {"method": "r²SCAN", "program": "dft", "energy_above_hull_meV_per_atom": 98, "magnetic_order": "none"}, "notes_on_the_results": {"notes": ["The plasma frequency is 3.07 eV in the ab plane and 7.31 along c, with a root mean square of 4.91. On their own k-mesh, these sums have 0.42 states per eV and atom at the Fermi level.", "The resistivity times λ is 22.3 × 10⁻¹⁶ Ω m² in the ab plane and 4.64 along c, with a harmonic mean of 9.83."]}, "run_times": {"this_property": ["r²SCAN single point with band energies, 3 runs (6 atoms, 832 k-points): from 6 s (bands at 126 k-points) to 21 s (bands at 320 k-points) on 4 vCPUs, summing to 34 s.", "BoltzTraP2, band interpolation and Boltzmann transport, 2 runs (6 atoms, 5 bands): 7 s (126 irreducible k-points) and 7 s (288 irreducible k-points) on 4 vCPUs (AMD EPYC).", "Together these used 3.2 vCPU-minutes."]}}